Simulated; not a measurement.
{"formula": "BeSiAsP", "space_group": "I2_12_12_1", "property": "phonon spectrum", "method": {"name": "harmonic phonons by finite displacements in r²SCAN", "program": "The DFT code for the forces and phonopy 4.13 for the dynamical matrices, with our own scripts for the force constants, their interpolation and the sums", "known_error": "In our tests of r²SCAN on insulators without moments, the highest optical frequency at Γ, without any longitudinal shift, was typically 1.3% from the measured one (91 crystals) and the entropy at 298 K 1.2% (62), with nine in ten within about 6 and 4%, but one soft polar mode was 30% too low. Those tests had phonopy's usual interpolation, and not this one, which hasn't been tested against measurement. It's least sure for the softest sound waves, which it can make too stiff or too soft, and so for the displacements, above all in layers, chains or molecules."}, "notes": ["The force constants are from frozen waves at 5 distinct wavevectors, on a superlattice that is at least 10 Å across.", "The LO–TO splitting is from Born charges and ε∞ found by perturbation theory with r²SCAN.", "The optical frequencies at Γ are without the shift of the longitudinal modes.", "The sums over the modes are given whether or not the crystal survives to each temperature, and leave out anharmonicity and thermal expansion.", "An instability between the calculated wavevectors could be missed, as could a weak one to a uniform strain.", "The Debye temperature is that of a Debye spectrum with the same mean frequency, and can lie far from the usual one, which rests on the sound waves.", "Wavevectors q are in the reciprocal axes of the conventional cell.", "The remaining notes are on the crystal's structure and ground state.", "The gap in r²SCAN is typically 20 to 30% too narrow, by our tests."], "values": {"has_imaginary_modes": false, "highest_frequency_cm-1": 584, "optical_frequencies_at_gamma_cm-1": [161, 164, 169, 186, 189, 247, 295, 298, 304, 413, 415, 439, 447, 451, 465, 510, 511, 546, 550, 561, 572], "highest_longitudinal_frequency_at_gamma_cm-1": 580, "frequencies_at_zone_boundary_cm-1": {"q = (1/2, 1/2, 0)": [98, 105, 118, 120, 138, 164, 167, 192, 245, 284, 294, 328, 422, 431, 443, 457, 467, 473, 525, 534, 537, 538, 562, 562], "q = (0, 0, 1)": [108, 110, 133, 149, 153, 155, 157, 176, 197, 249, 318, 319, 402, 434, 435, 453, 458, 482, 510, 526, 559, 564, 566, 584], "q = (1/2, 0, 1/2)": [119, 132, 140, 146, 157, 161, 208, 222, 239, 260, 271, 288, 410, 427, 432, 432, 470, 480, 520, 530, 532, 539, 543, 552], "q = (0, 1/2, 1/2)": [119, 131, 136, 148, 156, 163, 211, 216, 243, 258, 280, 280, 412, 419, 428, 446, 474, 476, 523, 523, 532, 540, 541, 554]}, "dispersion_cm-1": {"(ζ, 0, 0)": {"ζ = 0": [0, 0, 0, 161, 164, 169, 186, 189, 248, 295, 298, 304, 413, 416, 439, 447, 451, 468, 511, 513, 546, 561, 569, 572], "ζ = 1/4*": [72, 75, 101, 151, 169, 183, 183, 188, 250, 285, 288, 295, 413, 422, 431, 435, 470, 470, 514, 521, 540, 551, 553, 564], "ζ = 1/2*": [124, 125, 132, 134, 164, 172, 211, 217, 248, 252, 272, 286, 410, 427, 433, 436, 474, 477, 518, 529, 532, 538, 540, 557], "ζ = 3/4*": [118, 124, 139, 141, 152, 167, 180, 195, 213, 251, 301, 305, 405, 432, 437, 443, 464, 484, 514, 531, 546, 550, 557, 565], "ζ = 1": [108, 110, 133, 149, 153, 155, 157, 176, 197, 249, 318, 319, 402, 434, 435, 453, 458, 482, 510, 526, 559, 564, 566, 584]}, "(0, ζ, 0)": {"ζ = 0": [0, 0, 0, 161, 164, 169, 186, 189, 247, 295, 298, 304, 415, 415, 439, 447, 453, 465, 510, 512, 550, 561, 566, 572], "ζ = 1/4*": [72, 75, 101, 150, 163, 181, 186, 193, 249, 283, 292, 293, 416, 418, 427, 442, 469, 474, 512, 514, 545, 552, 553, 562], "ζ = 1/2*": [124, 125, 133, 135, 158, 174, 206, 225, 239, 259, 278, 279, 413, 419, 429, 446, 476, 479, 514, 524, 532, 540, 542, 557], "ζ = 3/4*": [117, 126, 138, 143, 150, 169, 174, 203, 209, 252, 302, 303, 406, 425, 437, 450, 465, 484, 512, 531, 543, 549, 559, 565], "ζ = 1": [108, 110, 133, 149, 153, 155, 157, 176, 197, 249, 318, 319, 402, 434, 435, 453, 458, 482, 510, 526, 559, 564, 566, 584]}, "(0, 0, ζ)": {"ζ = 0": [0, 0, 0, 161, 164, 169, 187, 189, 247, 297, 298, 305, 413, 415, 439, 451, 453, 465, 510, 511, 546, 550, 572, 580], "ζ = 1/4*": [37, 37, 56, 160, 164, 165, 182, 184, 239, 297, 301, 304, 407, 422, 438, 453, 454, 467, 510, 518, 545, 549, 570, 580], "ζ = 1/2*": [71, 71, 109, 150, 159, 162, 171, 173, 221, 284, 309, 310, 403, 428, 437, 453, 458, 472, 513, 527, 548, 550, 567, 582], "ζ = 3/4*": [97, 98, 139, 152, 154, 157, 160, 164, 204, 263, 316, 317, 402, 432, 435, 453, 458, 479, 512, 527, 555, 559, 566, 584], "ζ = 1": [108, 110, 133, 149, 153, 155, 157, 176, 197, 249, 318, 319, 402, 434, 435, 453, 458, 482, 510, 526, 559, 564, 566, 584]}}, "density_of_states": {"bin_width_cm-1": 40, "percent_of_modes": [0, 1, 7, 13, 10, 4, 7, 8, 0, 0, 13, 11, 4, 20, 2]}, "mean_frequency_cm-1": 341, "mean_frequency_by_element_cm-1": {"Be": 498, "Si": 361, "As": 191, "P": 314}, "debye_temperature_of_the_mean_frequency_K": 654, "widest_gap_cm-1": 74, "branch_groups": [{"branches": 12, "range_cm-1": [0, 328], "kinetic_energy_percent": {"As": 45, "P": 33, "Si": 16}}, {"branches": 6, "range_cm-1": [402, 485], "kinetic_energy_percent": {"Si": 65, "P": 23}}, {"branches": 6, "range_cm-1": [509, 584], "kinetic_energy_percent": {"Be": 84}}], "zero_point_energy_meV_per_atom": 63.5, "vibrational_free_energy_meV_per_atom": {"50 K": 63, "100 K": 62, "200 K": 53, "298 K": 37, "600 K": -49, "1000 K": -219}, "vibrational_entropy_J_per_K_mol_atoms": {"50 K": 0.9, "100 K": 4.3, "200 K": 12.2, "298 K": 19.2, "600 K": 34.4, "1000 K": 46.7}, "isochoric_heat_capacity_J_per_K_mol_atoms": {"50 K": 2.6, "100 K": 7.7, "200 K": 15.4, "298 K": 19.5, "600 K": 23.3, "1000 K": 24.3}, "isochoric_specific_heat_at_298_K_J_per_g_K": 0.546, "mean_on_site_force_constant_N_per_m": {"Be": 138, "Si": 244, "As": 210, "P": 212}, "rms_displacement_along_one_axis_at_298_K_Å": {"Be": 0.087, "Si": 0.072, "As": 0.071, "P": 0.072}, "rms_displacement_along_one_axis_at_0_K_Å": {"Be": 0.066, "Si": 0.046, "As": 0.038, "P": 0.046}, "rms_displacement_by_axis_at_298_K_Å": {"Be": {"a": 0.087, "b": 0.087, "c": 0.086}, "Si": {"a": 0.073, "b": 0.073, "c": 0.071}, "As": {"a": 0.071, "b": 0.072, "c": 0.071}, "P": {"a": 0.072, "b": 0.072, "c": 0.072}}}, "structure": {"cell": {"a": 5.221, "b": 5.233, "c": 10.416}, "sites": [["Be", "4c", 0, 0.25, 0.119], ["Si", "4c", 0, 0.25, 0.6213], ["As", "4a", 0.7692, 0, 0.25], ["P", "4b", 0.25, 0.0107, 0]], "relaxed_in": "r²SCAN", "starting_structure": "a calculated one from the Open Quantum Materials Database"}, "ground_state": {"method": "r²SCAN", "program": "dft", "energy_above_hull_meV_per_atom": 8, "magnetic_order": "none"}, "notes_on_the_results": {"notes": ["For the interpolation, each force constant, apart from the dipoles' part, which is summed by Ewald's method, is shared among its pair's periodic images, with weights that fall as the seventh power of their distance, and the shares are then adjusted to meet Born and Huang's conditions of rotational invariance and zero stress. That leaves the modes at the superlattice's own wavevectors as they were calculated.", "The zone's boundary is listed only where a wave doubles the cell. The softest mode there has 83% of its kinetic energy on As and 13% on Si. As moves furthest.", "The dispersion's lines are in the reciprocal axes of the conventional cell, and run from Γ up to the wave that doubles the primitive cell. A point with * is interpolated, which is least sure for the lowest branches, and can make a real mode imaginary, or an imaginary one real. At ζ = 0 the longitudinal modes have their shift for that direction."]}, "run_times": {"this_property": ["r²SCAN single point, 15 runs (8 atoms, 6×6×6 k-mesh): 16 to 48 s each on 4 vCPUs (AMD EPYC), summing to 9.0 min.", "r²SCAN single point, 44 runs (16 atoms, 108 k-points): 11 to 18 s each on 16 vCPUs (AMD EPYC), summing to 11 min.", "r²SCAN DFPT permittivity and Born charges with their ground state (8 atoms, 144 k-points, 9×9×9 k-mesh for the density and further k-points of its own for the field's response): 28 s on 16 vCPUs (AMD EPYC).", "phonopy, phonon spectrum and thermal properties from given force constants (8 atoms): 3 s on 4 vCPUs (Intel Xeon).", "phonopy, phonon spectrum and thermal properties from given force constants (8 atoms): 13 s on 1 vCPU (Intel Xeon).", "phonopy, phonon density of states from given force constants (8 atoms): 6 s on 1 vCPU (Intel Xeon).", "phonopy, phonon dispersion from given force constants (8 atoms): 1 s on 1 vCPU (Intel Xeon).", "Together these used 3.6 vCPU-hours."]}}